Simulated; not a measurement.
{"formula": "Ti4Cu3Zn2", "space_group": "C2/m", "property": "electric field gradients and quadrupole couplings", "method": {"name": "r²SCAN", "program": "dft", "known_error": "In our tests on 74 crystals, none a known magnet or with a U, 83 quadrupole couplings lay typically 10% from the measured ones, but small ones can be far off, and in four salts with nearly degenerate d orbitals Fe's Mössbauer splittings were mostly 1.6 to 3 times too large."}, "notes": ["The gradients are for atoms at rest. Vzz is the tensor's principal value of largest size. A coupling is the size of eQVzz/h, for the isotope's tabulated quadrupole moment Q (Stone, IAEA, INDC(NDS)-0833, 2021). A site's number counts its element's sites in the structure's order.", "The gradients are those of the magnetic state, whose order, uneven filling of the orbitals or slight distortion can give a site a gradient or an asymmetry that the structure's symmetry forbids. Where it makes a site's atoms differ, the largest is given. An NQR line leaves out the hyperfine field of that order, which would split it.", "The remaining notes are on the crystal's structure and ground state.", "r²SCAN can give a metal moments that are too large, or that the real one lacks, and can choose the wrong order."], "caution": "Some of these results are doubtful; see the notes after them.", "values": {"sites": {"Ti1": {"Vzz_1e21_V_per_m2": 0.66, "asymmetry": 0.35, "isotope": "49Ti", "quadrupole_coupling_size_MHz": 3.96, "highest_NQR_line_MHz": 0.838}, "Ti2": {"Vzz_1e21_V_per_m2": 1.43, "asymmetry": 0.31, "isotope": "49Ti", "quadrupole_coupling_size_MHz": 8.52, "highest_NQR_line_MHz": 1.81}, "Cu1": {"Vzz_1e21_V_per_m2": -3.83, "asymmetry": 0.27, "Vzz_axis": "at 55° to its shortest bond (to Ti)", "isotope": "63Cu", "quadrupole_coupling_size_MHz": 20.4, "highest_NQR_line_MHz": 10.3}, "Cu2": {"Vzz_1e21_V_per_m2": -1.31, "asymmetry": 0.36, "Vzz_axis": "along its bonds to Ti and Zn", "isotope": "63Cu", "quadrupole_coupling_size_MHz": 6.99, "highest_NQR_line_MHz": 3.57}, "Zn": {"Vzz_1e21_V_per_m2": -3.21, "asymmetry": 0.26, "isotope": "67Zn", "quadrupole_coupling_size_MHz": 9.47, "highest_NQR_line_MHz": 2.8}}}, "structure": {"cell": {"a": 8.651, "b": 4.024, "c": 7.971, "beta": 110.92}, "sites": [["Ti", "4i", 0.0236, 0, 0.3378], ["Ti", "4i", 0.341, 0, 0.1093], ["Cu", "2a", 0, 0, 0], ["Cu", "4i", 0.3457, 0, 0.448], ["Zn", "4i", 0.3083, 0, 0.7542]], "relaxed_in": "r²SCAN", "starting_structure": "a calculated one from the Alexandria database"}, "ground_state": {"method": "r²SCAN", "program": "dft", "energy_above_hull_meV_per_atom": 63, "magnetic_order": "antiferromagnetic"}, "notes_on_the_results": {"notes": ["By Löwdin's projections, Cu1's d orbitals hold 9.67 electrons, and dxy + dx²−y² − (dxz + dyz)/2 − dz² is +0.03, with z along the axis of Vzz; Cu2's d orbitals hold 9.69 electrons, and dxy + dx²−y² − (dxz + dyz)/2 − dz² is −0.02, with z along the axis of Vzz. These counts move charge from anions to cations, so they compare only between sites with like neighbours, and to about 0.03 electron. A positive imbalance makes Vzz more positive, but uneven p orbitals, which aren't counted, often outweigh it.", "At Ti1, Ti2 and Zn, a coarser mesh of k-points may change the gradient by up to a quarter, or by 0.04 × 10²¹ V/m² where it is small."]}, "run_times": {"this_property": ["r²SCAN single point with electric field gradients, 2 runs (18 atoms, spin-polarised): 63 s (400 k-points) and 96 s (768 k-points) on 16 vCPUs (AMD EPYC).", "r²SCAN single point (18 atoms, 400 k-points, spin-polarised): 66 s on 16 vCPUs (AMD EPYC).", "Together these used 60 vCPU-minutes."]}}